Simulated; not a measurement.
{"formula": "V2PdPt", "space_group": "Cmmm", "property": "a calculation that gave no result", "of": {"calculation": "magnetocrystalline anisotropy", "settings": {"functional": "r2SCAN", "self-consistent": false}}, "method": {"name": "magnetocrystalline anisotropy, for the crystal as relaxed in r²SCAN", "program": "dft"}, "notes": ["The remaining notes are on the crystal's structure and ground state.", "r²SCAN can give a metal moments that are too large, or that the real one lacks, and can choose the wrong order."], "structure": {"cell": {"a": 5.425, "b": 7.725, "c": 2.713}, "sites": [["V", "4e", 0.25, 0.25, 0], ["Pd", "2c", 0.5, 0, 0.5], ["Pt", "2d", 0, 0, 0.5]], "relaxed_in": "r²SCAN", "starting_structure": "a calculated one from the Alexandria database"}, "ground_state": {"method": "r²SCAN", "program": "dft", "energy_above_hull_meV_per_atom": 60, "magnetic_order": "antiferromagnetic"}, "notes_on_the_results": {"notes": ["The anisotropy is not settled, since the spins' response to spin–orbit coupling comes out unstable. An unstable response may be the method's fault, or the calculated collinear order may be no minimum."]}, "run_times": {"this_calculation": ["r²SCAN single point with force-theorem magnetic anisotropy, stopped by an error, 3 runs (8 atoms, 7×7×7 k-mesh, spin-polarised): 24 to 52 s each on 16 vCPUs (AMD EPYC), summing to 1.8 min."]}}